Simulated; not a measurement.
{"material": "amorphous Al₂O₃ on GaP", "family": "amorphous insulators on silicon, germanium and other cubic channels", "design": {"channel": "GaP", "host": "Al", "guest": null, "share": 0.5, "nitrogen": 0}, "what": "one periodic stack of amorphous Al₂O₃ and GaP(001), with two interfaces", "formula": "Al58Ga48O99P40", "method": "A stack is periodic, with two abrupt interfaces on GaP(001), and has no native oxide, interlayer, hydrogen or fixed charge. Both of the channel's faces end in Ga. The insulator has just enough extra anions to take the electrons of the faces' cut bonds. The insulator was melted and quenched between the faces by the learned potential PET-MAD, with every mass set to 25 u, under restraints that keep the channel whole, its back bonds free of anions, the anions apart and the film unpolarised. Then r²SCAN relaxed it for up to about eight steps at one k-point, with the channel's inner planes held, and lined up the two sides by the potentials at their atoms. The insulator's edges are medians over 6 cells of the glass alone, which PET-MAD quenched and r²SCAN relaxed. They are from PBE0 with 1/ε∞ of exact exchange, in one snapshot of PET-MAD's zero-point and 300 K vibrations. The channel's edges are HSE06's at r²SCAN's lattice, with the valence edge raised as spin–orbit coupling raises r²SCAN's. The code is our DFT code, but for the channel's lattice and spin–orbit shift and the glass's ε∞, which are VASP's.", "check_against_measurements": {"summary": "This method failed its check, against internal photoemission from one group on 12 channels and photoemission from seven groups on silicon. Between channels, a change in the insulator's conduction edge over the channel's valence edge was 0.68 eV off (root mean square), where 0.5 was allowed and predicting no change gives 0.70. A change of insulator was 0.69 eV off for electrons, against 0.64, and 0.87 for holes, against 0.92. Without silica, both were about twice as far off as predicting no change. Against internal photoemission, the conduction edges of insulators other than silica lay 0.5 eV too low on silicon, on average, and 0.5 eV too high on germanium. Barriers for holes were 0.7 eV too high on average, and Al₂O₃'s and HfO₂'s on silicon 0.9 to 2.3 eV too high. Nine of the alloy channels weren't compared, SiGe among them. The channel's gap, which the barrier for electrons subtracts, is unchecked, as are the density, the permittivity and the bonds.", "properties": {}}, "caveats": ["The potential feels no long-range field, and it sets where the ions near the interface end up, and so the interface's dipole. Melting eight pairs again in r²SCAN moved their mean barriers by up to 0.7 eV, and the standard errors leave that out.", "A stack has a gap if r²SCAN gives it over 0.3 eV at its one k-point. The others are averaged in, and the mean is unsound if they are the majority.", "By our own rule, a cell is partly crystallised if its cations' strongest Bragg peak is over half a perfect crystal's. Glassy ones have 0.15 to 0.4 of it, and some lie between.", "The hybrid's gaps of these glasses can miss those of real films by about 2 eV either way. Silica's is 9.9 eV against a measured 8.9 (Afanas'ev and Stesmans, 2000)."], "against_photoemission": "In this design's mean, the insulator's conduction edge over the channel's valence edge is within 0.1 eV of one group's measured value, and the barrier for holes is 1.12 eV above what follows from that group's gap of the insulator.", "this_stack": {"electron_barrier_ev": 1.981, "hole_barrier_ev": 3.032, "r2scan_gap_at_one_k_point_ev": 2.196}, "mean_of_all_stacks": {"electron_barrier_ev": 1.898, "hole_barrier_ev": 3.115, "percent_with_a_gap": 100.0}, "partly_crystallised": false, "strongest_bragg_peak_of_the_cations": 0.23, "mean_atom_of_the_channel_faces": {"bonds_to_insulator_anions": 2.125, "bonds_to_insulator_cations": 0.312, "bonds_along_the_face": 0.0, "share_with_under_four_bonds": 0.062}, "largest_force_left_ev_angstrom": 0.021, "quench_ps": 13.8, "structure_from_learned_potential": {"lattice_angstrom": [[10.9, 0.0, 0.0], [0.0, 10.9, 0.0], [0.0, 0.0, 30.879]], "sites_fractional": [["Ga", 0.0025, 0.9996, 0.4365], ["Ga", 0.2422, 0.2336, 0.4365], ["Ga", 0.0048, 0.4967, 0.4482], ["Ga", 0.2689, 0.7743, 0.4312], ["Ga", 0.4947, 0.9837, 0.4389], ["Ga", 0.7865, 0.2815, 0.4414], ["Ga", 0.5435, 0.55, 0.4486], ["Ga", 0.7515, 0.7561, 0.4295], ["P", 0.1269, 0.3784, 0.3984], ["P", 0.3834, 0.1254, 0.3958], ["P", 0.1273, 0.8813, 0.3912], ["P", 0.3856, 0.6228, 0.3986], ["P", 0.634, 0.3899, 0.403], ["P", 0.8788, 0.133, 0.3971], ["P", 0.6226, 0.8789, 0.3911], ["P", 0.887, 0.6191, 0.3982], ["Ga", 0.0041, 0.2546, 0.3526], ["Ga", 0.2557, 0.0075, 0.3506], ["Ga", 0.002, 0.7491, 0.352], ["Ga", 0.254, 0.5001, 0.3539], ["Ga", 0.5073, 0.2573, 0.3547], ["Ga", 0.7537, 0.006, 0.3523], ["Ga", 0.4983, 0.7491, 0.3511], ["Ga", 0.7555, 0.5011, 0.3534], ["P", 0.125, 0.125, 0.3089], ["P", 0.375, 0.375, 0.3089], ["P", 0.125, 0.625, 0.3089], ["P", 0.375, 0.875, 0.3089], ["P", 0.625, 0.125, 0.3089], ["P", 0.875, 0.375, 0.3089], ["P", 0.625, 0.625, 0.3089], ["P", 0.875, 0.875, 0.3089], ["Ga", 0.0, 0.0, 0.2647], ["Ga", 0.25, 0.25, 0.2647], ["Ga", 0.0, 0.5, 0.2647], ["Ga", 0.25, 0.75, 0.2647], ["Ga", 0.5, 0.0, 0.2647], ["Ga", 0.75, 0.25, 0.2647], ["Ga", 0.5, 0.5, 0.2647], ["Ga", 0.75, 0.75, 0.2647], ["P", 0.125, 0.375, 0.2206], ["P", 0.375, 0.125, 0.2206], ["P", 0.125, 0.875, 0.2206], ["P", 0.375, 0.625, 0.2206], ["P", 0.625, 0.375, 0.2206], ["P", 0.875, 0.125, 0.2206], ["P", 0.625, 0.875, 0.2206], ["P", 0.875, 0.625, 0.2206], ["Ga", 0.0, 0.25, 0.1765], ["Ga", 0.25, 0.0, 0.1765], ["Ga", 0.0, 0.75, 0.1765], ["Ga", 0.25, 0.5, 0.1765], ["Ga", 0.5, 0.25, 0.1765], ["Ga", 0.75, 0.0, 0.1765], ["Ga", 0.5, 0.75, 0.1765], ["Ga", 0.75, 0.5, 0.1765], ["P", 0.125, 0.125, 0.1324], ["P", 0.375, 0.375, 0.1324], ["P", 0.125, 0.625, 0.1324], ["P", 0.375, 0.875, 0.1324], ["P", 0.625, 0.125, 0.1324], ["P", 0.875, 0.375, 0.1324], ["P", 0.625, 0.625, 0.1324], ["P", 0.875, 0.875, 0.1324], ["Ga", 0.0038, 0.9992, 0.0874], ["Ga", 0.2498, 0.2465, 0.0874], ["Ga", 0.9996, 0.5051, 0.0885], ["Ga", 0.2525, 0.7482, 0.0865], ["Ga", 0.5021, 0.996, 0.0859], ["Ga", 0.7484, 0.2497, 0.0888], ["Ga", 0.4992, 0.5026, 0.0884], ["Ga", 0.7467, 0.7541, 0.0873], ["P", 0.1302, 0.383, 0.0417], ["P", 0.3717, 0.1194, 0.0434], ["P", 0.1268, 0.8739, 0.0435], ["P", 0.3888, 0.6314, 0.0408], ["P", 0.6254, 0.3772, 0.0464], ["P", 0.8698, 0.1208, 0.0418], ["P", 0.6267, 0.8726, 0.0388], ["P", 0.8733, 0.6285, 0.0456], ["Ga", 0.9576, 0.2923, 0.0133], ["Ga", 0.2724, 0.9719, 0.9987], ["Ga", 0.9848, 0.7635, 0.0013], ["Ga", 0.2871, 0.4879, 0.0001], ["Ga", 0.5022, 0.2479, 0.0044], ["Ga", 0.7387, 0.0065, 0.9928], ["Ga", 0.5239, 0.7369, 0.9872], ["Ga", 0.7418, 0.5097, 0.0029], ["O", 0.5141, 0.4501, 0.6926], ["O", 0.4281, 0.7448, 0.7641], ["Al", 0.4767, 0.1541, 0.7897], ["Al", 0.3549, 0.1465, 0.8896], ["O", 0.0385, 0.1171, 0.7071], ["O", 0.1795, 0.7042, 0.7999], ["O", 0.7526, 0.4557, 0.7448], ["O", 0.7782, 0.7071, 0.7758], ["Al", 0.9089, 0.8468, 0.5014], ["O", 0.3416, 0.6001, 0.6367], ["O", 0.8049, 0.9919, 0.7443], ["O", 0.261, 0.1137, 0.6928], ["O", 0.8847, 0.6991, 0.6266], ["O", 0.7626, 0.3953, 0.5556], ["Al", 0.5025, 0.5282, 0.8304], ["O", 0.293, 0.437, 0.5555], ["Al", 0.7045, 0.3143, 0.7768], ["Al", 0.3565, 0.8133, 0.5157], ["O", 0.4321, 0.2002, 0.8403], ["Al", 0.0907, 0.3065, 0.8895], ["O", 0.8463, 0.289, 0.8072], ["O", 0.3745, 0.6309, 0.8366], ["Al", 0.1604, 0.2166, 0.7305], ["Al", 0.2872, 0.0381, 0.5793], ["Al", 0.3221, 0.6343, 0.7753], ["O", 0.9569, 0.5306, 0.7998], ["Al", 0.6249, 0.1599, 0.5184], ["O", 0.9533, 0.6918, 0.5135], ["Al", 0.6569, 0.7401, 0.5296], ["O", 0.2194, 0.9649, 0.6215], ["O", 0.6432, 0.1571, 0.7906], ["Al", 0.6748, 0.4883, 0.5851], ["O", 0.8301, 0.0409, 0.8386], ["O", 0.6264, 0.6339, 0.8474], ["Al", 0.1611, 0.9578, 0.9024], ["Al", 0.8225, 0.1977, 0.8568], ["O", 0.4068, 0.4868, 0.7771], ["Al", 0.4196, 0.8666, 0.9187], ["O", 0.8607, 0.8732, 0.4491], ["O", 0.1287, 0.2154, 0.6303], ["Al", 0.1346, 0.0719, 0.6604], ["O", 0.2609, 0.3505, 0.7066], ["Al", 0.7372, 0.6557, 0.6481], ["O", 0.676, 0.2108, 0.881], ["O", 0.2743, 0.837, 0.8895], ["O", 0.0866, 0.2848, 0.8328], ["O", 0.1495, 0.1048, 0.4579], ["O", 0.6753, 0.0653, 0.5618], ["O", 0.7699, 0.7737, 0.8892], ["Al", 0.847, 0.8896, 0.9192], ["O", 0.2066, 0.0302, 0.949], ["Al", 0.3687, 0.3852, 0.9227], ["O", 0.5126, 0.5129, 0.5918], ["O", 0.2944, 0.6864, 0.5483], ["O", 0.7341, 0.0063, 0.9303], ["Al", 0.4047, 0.3876, 0.7326], ["O", 0.2467, 0.1756, 0.7753], ["O", 0.0392, 0.3332, 0.5423], ["O", 0.0649, 0.6788, 0.961], ["O", 0.7233, 0.64, 0.57], ["Al", 0.4025, 0.0885, 0.716], ["Al", 0.5466, 0.3034, 0.8644], ["O", 0.4666, 0.0157, 0.9026], ["O", 0.0573, 0.0218, 0.8041], ["Al", 0.5632, 0.9532, 0.5778], ["Al", 0.5245, 0.8629, 0.7665], ["Al", 0.7771, 0.8187, 0.732], ["O", 0.6206, 0.8503, 0.7194], ["O", 0.4423, 0.0648, 0.5872], ["Al", 0.8703, 0.3122, 0.5288], ["Al", 0.6544, 0.1412, 0.6803], ["O", 0.4551, 0.2352, 0.7403], ["O", 0.8929, 0.1875, 0.5758], ["O", 0.5145, 0.2649, 0.5441], ["Al", 0.8865, 0.7188, 0.5696], ["O", 0.9306, 0.7872, 0.8257], ["Al", 0.4897, 0.2189, 0.6013], ["Al", 0.0965, 0.8586, 0.6205], ["O", 0.2667, 0.5181, 0.9398], ["O", 0.3995, 0.3697, 0.9798], ["O", 0.7903, 0.8362, 0.5397], ["Al", 0.5352, 0.8514, 0.6698], ["Al", 0.356, 0.5685, 0.5808], ["Al", 0.4113, 0.37, 0.5204], ["O", 0.371, 0.2966, 0.6242], ["Al", 0.8553, 0.5805, 0.7506], ["O", 0.0123, 0.9679, 0.4995], ["O", 0.4472, 0.0089, 0.7653], ["O", 0.5237, 0.0498, 0.6819], ["O", 0.1657, 0.1266, 0.5538], ["Al", 0.677, 0.4169, 0.6953], ["Al", 0.2324, 0.3368, 0.648], ["Al", 0.9625, 0.9412, 0.836], ["O", 0.8755, 0.8705, 0.9746], ["Al", 0.7669, 0.1288, 0.6051], ["O", 0.4686, 0.4416, 0.8805], ["O", 0.6508, 0.6143, 0.9686], ["Al", 0.5989, 0.1107, 0.9217], ["Al", 0.1586, 0.1332, 0.8181], ["Al", 0.1577, 0.03, 0.5079], ["Al", 0.0512, 0.2125, 0.5813], ["Al", 0.0333, 0.6626, 0.8221], ["O", 0.5195, 0.8273, 0.5405], ["Al", 0.2748, 0.7046, 0.6775], ["O", 0.0643, 0.3545, 0.7452], ["O", 0.2491, 0.5989, 0.7214], ["O", 0.9219, 0.8476, 0.7042], ["O", 0.7954, 0.6668, 0.7001], ["O", 0.3875, 0.8635, 0.975], ["Al", 0.7358, 0.75, 0.8304], ["Al", 0.127, 0.4825, 0.7089], ["Al", 0.9677, 0.7068, 0.6804], ["O", 0.9242, 0.2591, 0.8965], ["Al", 0.877, 0.4077, 0.9215], ["O", 0.6484, 0.8858, 0.8067], ["Al", 0.1224, 0.6889, 0.5242], ["O", 0.9961, 0.5839, 0.7171], ["Al", 0.1706, 0.4011, 0.5202], ["O", 0.403, 0.8512, 0.4603], ["O", 0.5812, 0.6874, 0.6546], ["O", 0.9005, 0.3811, 0.4724], ["Al", 0.2517, 0.7121, 0.8533], ["O", 0.7949, 0.0792, 0.6597], ["O", 0.3782, 0.8249, 0.6764], ["O", 0.6211, 0.895, 0.6238], ["O", 0.2219, 0.0718, 0.8661], ["O", 0.4725, 0.2382, 0.9174], ["O", 0.5288, 0.7478, 0.9237], ["O", 0.4841, 0.4934, 0.4982], ["O", 0.1156, 0.6392, 0.8726], ["O", 0.1292, 0.4578, 0.6521], ["O", 0.7704, 0.5094, 0.9047], ["O", 0.6901, 0.2646, 0.7145], ["O", 0.7619, 0.2163, 0.4963], ["Al", 0.7309, 0.0229, 0.793], ["O", 0.2468, 0.2832, 0.9034], ["O", 0.7125, 0.4887, 0.6433], ["O", 0.9989, 0.9332, 0.8933], ["Al", 0.4937, 0.556, 0.6497], ["O", 0.6362, 0.219, 0.6268], ["O", 0.612, 0.139, 0.9784], ["Al", 0.1204, 0.5775, 0.9251], ["O", 0.8563, 0.3854, 0.9781], ["O", 0.0562, 0.78, 0.5722], ["Al", 0.9892, 0.3676, 0.7957], ["O", 0.2819, 0.3134, 0.4888], ["O", 0.1969, 0.7775, 0.4848], ["O", 0.2867, 0.9529, 0.5306], ["O", 0.1216, 0.7455, 0.6603], ["Al", 0.6688, 0.6422, 0.9075], ["O", 0.1188, 0.535, 0.4944], ["O", 0.6527, 0.6793, 0.4743], ["O", 0.6001, 0.3837, 0.8155], ["O", 0.5462, 0.0739, 0.4826], ["O", 0.0374, 0.4415, 0.9154], ["Al", 0.9144, 0.0114, 0.6956], ["O", 0.0058, 0.9791, 0.642]]}, "structure_after_r2scan": {"lattice_angstrom": [[10.9, 0.0, 0.0], [0.0, 10.9, 0.0], [0.0, 0.0, 30.879]], "sites_fractional": [["Ga", 0.9948, 0.9952, 0.4385], ["Ga", 0.2356, 0.229, 0.4382], ["Ga", 0.9969, 0.4921, 0.4505], ["Ga", 0.2631, 0.7701, 0.4325], ["Ga", 0.4869, 0.979, 0.441], ["Ga", 0.7793, 0.277, 0.4433], ["Ga", 0.5371, 0.5456, 0.4502], ["Ga", 0.7444, 0.7516, 0.4312], ["P", 0.1223, 0.3764, 0.3998], ["P", 0.3788, 0.1227, 0.3972], ["P", 0.1224, 0.8793, 0.3927], ["P", 0.382, 0.6205, 0.3994], ["P", 0.6299, 0.3876, 0.404], ["P", 0.8741, 0.1306, 0.3983], ["P", 0.6177, 0.8774, 0.3926], ["P", 0.8828, 0.6168, 0.3997], ["Ga", 0.0012, 0.2519, 0.3533], ["Ga", 0.2523, 0.0046, 0.3514], ["Ga", 0.999, 0.7465, 0.3526], ["Ga", 0.2513, 0.4976, 0.3545], ["Ga", 0.5041, 0.2546, 0.3552], ["Ga", 0.7506, 0.003, 0.3528], ["Ga", 0.4956, 0.7469, 0.3516], ["Ga", 0.7528, 0.4985, 0.3539], ["P", 0.125, 0.125, 0.3089], ["P", 0.375, 0.375, 0.3089], ["P", 0.125, 0.625, 0.3089], ["P", 0.375, 0.875, 0.3089], ["P", 0.625, 0.125, 0.3089], ["P", 0.875, 0.375, 0.3089], ["P", 0.625, 0.625, 0.3089], ["P", 0.875, 0.875, 0.3089], ["Ga", 0.0, 0.0, 0.2647], ["Ga", 0.25, 0.25, 0.2647], ["Ga", 0.0, 0.5, 0.2647], ["Ga", 0.25, 0.75, 0.2647], ["Ga", 0.5, 0.0, 0.2647], ["Ga", 0.75, 0.25, 0.2647], ["Ga", 0.5, 0.5, 0.2647], ["Ga", 0.75, 0.75, 0.2647], ["P", 0.125, 0.375, 0.2206], ["P", 0.375, 0.125, 0.2206], ["P", 0.125, 0.875, 0.2206], ["P", 0.375, 0.625, 0.2206], ["P", 0.625, 0.375, 0.2206], ["P", 0.875, 0.125, 0.2206], ["P", 0.625, 0.875, 0.2206], ["P", 0.875, 0.625, 0.2206], ["Ga", 0.0, 0.25, 0.1765], ["Ga", 0.25, 0.0, 0.1765], ["Ga", 0.0, 0.75, 0.1765], ["Ga", 0.25, 0.5, 0.1765], ["Ga", 0.5, 0.25, 0.1765], ["Ga", 0.75, 0.0, 0.1765], ["Ga", 0.5, 0.75, 0.1765], ["Ga", 0.75, 0.5, 0.1765], ["P", 0.125, 0.125, 0.1324], ["P", 0.375, 0.375, 0.1324], ["P", 0.125, 0.625, 0.1324], ["P", 0.375, 0.875, 0.1324], ["P", 0.625, 0.125, 0.1324], ["P", 0.875, 0.375, 0.1324], ["P", 0.625, 0.625, 0.1324], ["P", 0.875, 0.875, 0.1324], ["Ga", 0.0019, 0.0001, 0.0877], ["Ga", 0.2486, 0.2474, 0.0875], ["Ga", 0.9989, 0.5045, 0.0887], ["Ga", 0.251, 0.7489, 0.087], ["Ga", 0.5006, 0.9967, 0.0861], ["Ga", 0.7479, 0.25, 0.0886], ["Ga", 0.4988, 0.5019, 0.0883], ["Ga", 0.7457, 0.754, 0.0876], ["P", 0.1287, 0.3827, 0.0424], ["P", 0.3685, 0.1185, 0.0439], ["P", 0.1228, 0.8724, 0.0445], ["P", 0.3854, 0.631, 0.042], ["P", 0.6229, 0.3752, 0.0462], ["P", 0.8681, 0.1192, 0.0422], ["P", 0.6232, 0.8715, 0.04], ["P", 0.8699, 0.6256, 0.0465], ["Ga", 0.9583, 0.2892, 0.0136], ["Ga", 0.2683, 0.9695, 0.0002], ["Ga", 0.9807, 0.7609, 0.0028], ["Ga", 0.2819, 0.4896, 0.0008], ["Ga", 0.4978, 0.2469, 0.0042], ["Ga", 0.7344, 0.005, 0.9942], ["Ga", 0.5177, 0.7353, 0.9891], ["Ga", 0.739, 0.5081, 0.0029], ["O", 0.5033, 0.4418, 0.6955], ["O", 0.4153, 0.7388, 0.7697], ["Al", 0.4669, 0.1468, 0.7924], ["Al", 0.3448, 0.14, 0.8926], ["O", 0.0261, 0.1079, 0.7093], ["O", 0.1679, 0.6957, 0.8022], ["O", 0.7428, 0.4464, 0.7466], ["O", 0.7681, 0.6985, 0.7778], ["Al", 0.899, 0.8425, 0.5033], ["O", 0.3312, 0.5908, 0.6395], ["O", 0.7932, 0.9824, 0.7465], ["O", 0.2488, 0.1048, 0.6954], ["O", 0.8728, 0.6908, 0.6285], ["O", 0.754, 0.3859, 0.5588], ["Al", 0.4916, 0.5205, 0.8325], ["O", 0.2841, 0.4313, 0.5575], ["Al", 0.6936, 0.3062, 0.7786], ["Al", 0.3466, 0.8062, 0.5173], ["O", 0.4236, 0.1921, 0.8434], ["Al", 0.0814, 0.3001, 0.8911], ["O", 0.8355, 0.2815, 0.8095], ["O", 0.3605, 0.6187, 0.8403], ["Al", 0.1484, 0.2075, 0.7322], ["Al", 0.2767, 0.0297, 0.5814], ["Al", 0.3104, 0.6256, 0.7779], ["O", 0.9465, 0.5221, 0.8024], ["Al", 0.6159, 0.1543, 0.5206], ["O", 0.9434, 0.6871, 0.5149], ["Al", 0.6477, 0.734, 0.5313], ["O", 0.2089, 0.9566, 0.6238], ["O", 0.6332, 0.149, 0.7936], ["Al", 0.6635, 0.4804, 0.5865], ["O", 0.8202, 0.0341, 0.8406], ["O", 0.6164, 0.6259, 0.8498], ["Al", 0.1517, 0.9532, 0.9041], ["Al", 0.8121, 0.1906, 0.8587], ["O", 0.3952, 0.479, 0.7795], ["Al", 0.4096, 0.8597, 0.9205], ["O", 0.8518, 0.8703, 0.4511], ["O", 0.1172, 0.2079, 0.6328], ["Al", 0.123, 0.0633, 0.6624], ["O", 0.2492, 0.3425, 0.7087], ["Al", 0.7254, 0.6467, 0.6499], ["O", 0.6668, 0.2048, 0.8837], ["O", 0.2641, 0.8312, 0.8916], ["O", 0.0757, 0.2768, 0.8347], ["O", 0.1418, 0.101, 0.4599], ["O", 0.6645, 0.0597, 0.5644], ["O", 0.759, 0.7668, 0.8916], ["Al", 0.8376, 0.8827, 0.9211], ["O", 0.2009, 0.0258, 0.9504], ["Al", 0.3599, 0.3798, 0.9246], ["O", 0.5018, 0.5055, 0.594], ["O", 0.2856, 0.6815, 0.5514], ["O", 0.7255, 0.9993, 0.9321], ["Al", 0.3928, 0.3797, 0.7347], ["O", 0.2345, 0.1686, 0.7773], ["O", 0.0298, 0.3262, 0.5447], ["O", 0.0657, 0.6675, 0.9662], ["O", 0.7128, 0.6317, 0.5714], ["Al", 0.3903, 0.0808, 0.7187], ["Al", 0.5378, 0.2962, 0.8664], ["O", 0.4573, 0.0093, 0.9057], ["O", 0.0499, 0.0107, 0.8071], ["Al", 0.5526, 0.9464, 0.5798], ["Al", 0.513, 0.8556, 0.769], ["Al", 0.7654, 0.8099, 0.7338], ["O", 0.6079, 0.8399, 0.722], ["O", 0.4314, 0.0576, 0.5896], ["Al", 0.8614, 0.3061, 0.5307], ["Al", 0.6422, 0.1321, 0.6824], ["O", 0.4427, 0.2276, 0.7434], ["O", 0.8832, 0.1795, 0.5782], ["O", 0.5053, 0.259, 0.5468], ["Al", 0.8769, 0.7108, 0.5713], ["O", 0.918, 0.7793, 0.8286], ["Al", 0.4787, 0.2117, 0.6033], ["Al", 0.0863, 0.8499, 0.6225], ["O", 0.259, 0.5134, 0.9407], ["O", 0.3947, 0.371, 0.9818], ["O", 0.7812, 0.8299, 0.5422], ["Al", 0.5226, 0.8409, 0.672], ["Al", 0.3453, 0.5624, 0.5833], ["Al", 0.403, 0.3646, 0.5224], ["O", 0.3605, 0.2891, 0.6266], ["Al", 0.8439, 0.5723, 0.7522], ["O", 0.0061, 0.9604, 0.5016], ["O", 0.4362, 0.0017, 0.7682], ["O", 0.5115, 0.042, 0.685], ["O", 0.1561, 0.1194, 0.5563], ["Al", 0.666, 0.407, 0.6972], ["Al", 0.2214, 0.3294, 0.6499], ["Al", 0.9516, 0.9331, 0.8381], ["O", 0.8704, 0.8662, 0.9764], ["Al", 0.7563, 0.1228, 0.6074], ["O", 0.4617, 0.4338, 0.883], ["O", 0.6455, 0.617, 0.9716], ["Al", 0.5905, 0.1038, 0.9237], ["Al", 0.1481, 0.1253, 0.82], ["Al", 0.1502, 0.0255, 0.5096], ["Al", 0.0409, 0.2049, 0.5834], ["Al", 0.0216, 0.6554, 0.8241], ["O", 0.5104, 0.821, 0.5425], ["Al", 0.2626, 0.6947, 0.6797], ["O", 0.0526, 0.346, 0.7472], ["O", 0.2374, 0.5902, 0.7241], ["O", 0.9104, 0.8387, 0.7063], ["O", 0.7841, 0.6581, 0.7019], ["O", 0.3817, 0.8592, 0.9773], ["Al", 0.7254, 0.7419, 0.8323], ["Al", 0.1152, 0.4738, 0.7109], ["Al", 0.9557, 0.6981, 0.6822], ["O", 0.9146, 0.2521, 0.8985], ["Al", 0.8685, 0.401, 0.9231], ["O", 0.6377, 0.8778, 0.8093], ["Al", 0.1132, 0.6822, 0.5259], ["O", 0.985, 0.5758, 0.7194], ["Al", 0.1615, 0.3937, 0.5223], ["O", 0.3959, 0.8459, 0.4623], ["O", 0.5698, 0.6781, 0.6575], ["O", 0.8924, 0.3761, 0.4746], ["Al", 0.2404, 0.7059, 0.8553], ["O", 0.7831, 0.0714, 0.6619], ["O", 0.3665, 0.8142, 0.6802], ["O", 0.6066, 0.8871, 0.6262], ["O", 0.2122, 0.0675, 0.8684], ["O", 0.4626, 0.2313, 0.9209], ["O", 0.5177, 0.7406, 0.9255], ["O", 0.4797, 0.4853, 0.4998], ["O", 0.1023, 0.6379, 0.8753], ["O", 0.1179, 0.45, 0.6543], ["O", 0.7576, 0.5025, 0.9099], ["O", 0.6779, 0.2553, 0.717], ["O", 0.7529, 0.2105, 0.4982], ["Al", 0.7202, 0.0144, 0.7951], ["O", 0.2368, 0.2778, 0.9064], ["O", 0.6994, 0.48, 0.6453], ["O", 0.9894, 0.927, 0.8956], ["Al", 0.4837, 0.5459, 0.6518], ["O", 0.6244, 0.2113, 0.6295], ["O", 0.6084, 0.1351, 0.9803], ["Al", 0.1117, 0.5717, 0.9269], ["O", 0.8542, 0.3822, 0.9803], ["O", 0.0468, 0.769, 0.5748], ["Al", 0.978, 0.3597, 0.7975], ["O", 0.2738, 0.3074, 0.4911], ["O", 0.1917, 0.767, 0.4863], ["O", 0.2761, 0.9451, 0.5328], ["O", 0.1102, 0.7375, 0.6628], ["Al", 0.6572, 0.6375, 0.9097], ["O", 0.1086, 0.5283, 0.4976], ["O", 0.6455, 0.6751, 0.476], ["O", 0.5897, 0.376, 0.8175], ["O", 0.5348, 0.0675, 0.4858], ["O", 0.0284, 0.4361, 0.9165], ["Al", 0.9028, 0.0021, 0.697], ["O", 0.9948, 0.9694, 0.6443]]}, "definitions": "The barrier for holes is the channel's valence edge less the insulator's, and that for electrons is the insulator's conduction edge less the channel's. By our own rule, the glass's valence edge passes over one filled level for every 20 anions, which in oxides usually puts it 0.2 to 0.7 eV under the highest, and with nitrogen can put it further. Its conduction edge passes over up to as many empty levels that are spread over fewer than ten atoms.", "run_times": ["r²SCAN and HSE06 on the channel's crystal in our DFT code (8 atoms): 15 s on 16 vCPUs (AMD EPYC).", "melt, quench and vibrations of the glass with PET-MAD, 6 runs (125 atoms): 1,840 to 2,189 s each on 4 vCPUs (Intel Xeon).", "r²SCAN relaxation of the glass in our DFT code, 6 runs (125 atoms): 111 to 282 s each on 16 vCPUs (AMD EPYC, Intel Xeon).", "levels of the glass in our DFT code, once with HSE06 and twice with dielectric-dependent PBE0, 6 runs (125 atoms): 141 to 354 s each on 16 vCPUs (AMD EPYC, Intel Xeon).", "melt and quench of the insulator on the channel with PET-MAD, 10 runs (245 atoms): 577 to 1,323 s each on 16 vCPUs (AMD EPYC, Intel Xeon).", "r²SCAN relaxation of the stack in our DFT code, 10 runs (245 atoms): 90 to 177 s each on 16 vCPUs (AMD EPYC)."]}